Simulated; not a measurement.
{"formula": "BaLaIn2Sn2", "space_group": "P-3m1", "property": "relaxed structure and formation energy", "method": {"name": "r²SCAN", "program": "dft", "known_error": "On alloys and other crystals with few anions or none in our tests, it missed measured formation enthalpies by 0.05 eV per atom and volumes by 1.5% on average. Its competing phases and elements may have used any of our builds. Put on one zero, their energies agreed within 0.13 meV per atom in nine of ten, but about one magnetic run in fifty ended in another state."}, "notes": ["A learned potential took the relaxation's first steps, and DFT finished it. No distortion of lower symmetry was looked for, except any that an order of spins or orbitals brings, so the crystal may be unstable against one.", "The values with spin–orbit coupling rest on a further run, with no atom moved. All the others leave it out.", "The hull is built from a list of measured and predicted phases of these elements, in the same method. Most of those were relaxed by a learned potential and then loosely by DFT, which in a few left the potential's cell as it was.", "The states at the Fermi level are averaged over about 0.1 eV.", "Our list of phases has no other structure of this formula, so none was compared.", "r²SCAN puts grey tin, the reference for Sn, about 0.1 eV per atom too far below white tin, the metal (against the real difference in Mehl et al., arXiv:2010.07168). So a metal's formation energy can be about 0.1 eV too high for each Sn atom, as our fit to measured intermetallics also finds, with a wide scatter. That changes its energy above the hull only where elemental Sn is a competing phase."], "structure": {"cell": {"a": 4.731, "c": 10.246}, "sites": [["Ba", "1a", 0, 0, 0], ["La", "1b", 0, 0, 0.5], ["In", "2d", "1/3", "2/3", 0.22], ["Sn", "2d", "1/3", "2/3", 0.6841]], "relaxed_in": "r²SCAN", "before_relaxation": {"source": "a calculated one from the Alexandria database", "space_group": "P-3m1", "cell": {"a": 4.788, "c": 10.059}, "sites": [["Ba", "1a", 0, 0, 0], ["La", "1b", 0, 0, 0.5], ["In", "2d", "1/3", "2/3", 0.2195], ["Sn", "2d", "1/3", "2/3", 0.6805]]}}, "values": {"formation_energy_eV_per_atom": -0.698, "energy_above_hull_meV_per_atom": 33, "cohesive_energy_eV_per_atom": 3.58, "band_gap_eV": 0.0, "states_at_fermi_level_per_eV_per_atom": 0.38, "unenhanced_sommerfeld_coefficient_mJ_per_K2_per_mol_of_atoms": 0.9, "density_g_per_cm3": 6.21, "volume_Å3_per_atom": 33.1, "magnetic_order": "none", "formation_energy_with_spin_orbit_eV_per_atom": -0.702, "band_gap_with_spin_orbit_eV": 0.0, "states_at_fermi_level_with_spin_orbit_per_eV_per_atom": 0.38, "dimensions_of_bonding": 3, "is_polar": false, "nearest_neighbours_Å": {"In–Sn": 2.9, "La–Sn": 3.32, "Ba–In": 3.54}, "neighbours": {"Ba": "6 In at 3.54 Å [octahedron, angles 84 to 96°]", "La": "6 Sn at 3.32 Å [octahedron]", "In": "3 Sn at 2.90 Å and 3 Ba at 3.54 Å", "Sn": "3 In at 2.90 Å and 3 La at 3.32 Å"}, "shortest_distances_of_other_pairs_Å": {"La–In": 3.96}, "lowest_mixture_of_other_formulas": [{"formula": "BaInSn", "space_group": "P6_3/mmc", "share_of_atoms": 0.417, "formation_energy_eV_per_atom": -0.702, "structure_is_from": "OQMD"}, {"formula": "La3InSn4", "space_group": "Fmm2", "share_of_atoms": 0.222, "formation_energy_eV_per_atom": -0.824, "structure_is_by_analogy": true}, {"formula": "La3In2Sn3", "space_group": "Cmcm", "share_of_atoms": 0.222, "formation_energy_eV_per_atom": -0.826, "structure_is_from": "our own calculations"}, {"formula": "BaIn4", "space_group": "I4/mmm", "share_of_atoms": 0.139, "formation_energy_eV_per_atom": -0.513, "structure_is_from": "the Materials Project"}], "energy_above_that_mixture_meV_per_atom": 33}, "notes_on_the_results": {"notes": ["The formation energy is relative to bcc Ba, double hcp La, tetragonal In and grey Sn.", "No moments survive from a start with parallel spins."]}, "run_times": {"relaxation_and_ground_state": ["The learned potential PET-MAD, first guess at the structure, which DFT may not use (6 atoms): 8 s on 4 vCPUs (AMD EPYC).", "r²SCAN single point, 4 runs (6 atoms): from 6 s (75 k-points, spin-polarised) to 12 s (540 k-points) on 4 vCPUs (AMD EPYC), summing to 36 s.", "r²SCAN relaxation (6 atoms, 243 k-points, 6 steps): 16 s on 4 vCPUs (AMD EPYC).", "r²SCAN single point with band energies (6 atoms, 243 k-points, bands at 139 k-points): 10 s on 4 vCPUs (AMD EPYC).", "r²SCAN single point with density of states (6 atoms, 108 k-points, 864-point k-mesh for the density of states): 15 s on 4 vCPUs (AMD EPYC).", "r²SCAN+SOC single point with density of states (6 atoms, 108 k-points, 864-point k-mesh for the density of states): 18 s on 16 vCPUs (AMD EPYC).", "Together these used 10 vCPU-minutes."]}}